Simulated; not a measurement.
{"material": "amorphous Al₄₀Zr₃₆Ta₂₄ oxide", "family": "optical oxide films and glasses", "design": {"base": "Al", "second": "Zr", "second_percent": 36, "third": "Ta", "third_percent": 24, "fourth": null, "fourth_percent": 0}, "nominal_atomic_percent": {"Al": 13.7, "O": 65.75, "Ta": 8.22, "Zr": 12.33}, "method": "The learned potential PET-MAD-S 1.6 cooled 6 melts of about 100 atoms (starting temperature 3800 to 4500 K) at 84 to 98 K/ps, with its pressure corrected to DFT's, to 45% of their starting temperature, and then to 300 K in a few ps. r²SCAN+rVV10 then relaxed each glass's atoms and volume at 0 K. Springs kept the hot anions from pairing. So fast a quench leaves more disorder than a real glass has, and the composition may really crystallise or unmix. VASP then calculated the cells in r²SCAN+rVV10 at one k-point, without spin. A cell counts as relaxed if no force is over 0.15 eV/Å. A learned potential proposes how the ions follow a strain or a field, and directions in which it slides are pinned. That can leave one cell's modulus a fifth too high. The moduli are Voigt's averages, an upper bound. Neighbours are counted within 1.32 times the cation's usual distance to its three nearest anions, and their means are over the cations. The mean bond length averages each kind of bond's median. The formation energy is from the elements' crystals and molecules, whose runs had their own cutoff and k-meshes, with no correction. The electrons' responses are plain r²SCAN's. The spectrum is of independent electrons on a finer mesh, with the empty bands raised by HSE06's shift. Tauc's line is fitted where α is 30,000 to 200,000 per cm, and no gap is given where it ends well below the cells' lowest transitions. The index is at 633 nm, from ε∞ in a finite field, with that spectrum's dispersion.", "check_against_measurements": {"summary": "Against measurements on dense films and bulk glasses of oxides and oxynitrides, this method's mean error, and its root-mean-square error in a change, were: density 1% low and 5% (45 cases); Young's modulus 18% low and 21% (29 cases); index 1% high and 3% (34 cases); dielectric constant κ 3% low and 37% (76 cases); Tauc gap 13% low and 23% (31 cases, and 1 with no value). Over amorphous materials of all sorts, they were 1% high and 2% for 50 bond lengths, and 1% high and 13% for 53 coordination numbers. No formation energy or thermal conductivity was compared.", "properties": {"density": {"bar": "met", "least_change_taken_as_resolved": "12%"}, "Young's modulus": {"bar": "missed, with an error in a change of 21% (23% among films), against a bar of 11% and 64% for predicting no change", "least_change_taken_as_resolved": "26%"}, "refractive index": {"bar": "missed, with an error in a change of 4.1% among films, against a bar of 3.5% and 19% for predicting no change", "least_change_taken_as_resolved": "7%"}, "dielectric constant κ": {"bar": "missed, with an error in a change of 37% (45% among films), against a bar of 15% and 90% for predicting no change", "least_change_taken_as_resolved": "57%"}, "Tauc gap": {"bar": "missed, with an error in a change of 23%, against a bar of 9% and 39% for predicting no change", "least_change_taken_as_resolved": "26%"}, "mean bond length": {"bar": "missed, with an error in a change of 2.7% among films, against a bar of 2% and 22% for predicting no change", "least_change_taken_as_resolved": "4%"}, "mean coordination number": {"bar": "missed, with an error in a change of 13% (15% among films), against a bar of 10% and 69% for predicting no change", "least_change_taken_as_resolved": "17%"}}}, "known_limit": "In the comparison with measurements, five of nine films with much La or Zr had a calculated κ of 1.6 to 1.8 times the measured one, though two of LaLuO₃ had a third too little. So a rise in κ that comes from adding either may not be real.", "density_g_per_cm3": {"mean": 5.534, "standard_error": 0.047, "cells": 6}, "youngs_modulus_gpa": {"mean": 133.781, "standard_error": 8.239, "cells": 6}, "refractive_index": {"mean": 2.003, "standard_error": 0.016, "cells": 4}, "static_dielectric_constant": {"mean": 16.862, "standard_error": 0.564, "cells": 4}, "tauc_gap_ev": {"mean": 4.949, "standard_error": 0.039, "cells": 4}, "mean_coordination": {"mean": 5.655, "standard_error": 0.052, "cells": 6}, "mean_bond_length_angstrom": {"mean": 1.999, "standard_error": 0.004, "cells": 6}, "formation_energy_ev_per_atom": {"mean": -3.312, "standard_error": 0.008, "cells": 6}, "reuss_lower_bound_on_youngs_modulus_gpa": 120.216, "neighbours": {"Al": {"O": {"number": 4.675, "median_distance_angstrom": 1.815}}, "O": {"Al": {"number": 0.982, "median_distance_angstrom": 1.815}, "Ta": {"number": 0.729, "median_distance_angstrom": 1.991}, "Zr": {"number": 1.238, "median_distance_angstrom": 2.149}}, "Ta": {"O": {"number": 5.878, "median_distance_angstrom": 1.991}}, "Zr": {"O": {"number": 6.608, "median_distance_angstrom": 2.149}}}, "spectrum": {"note": "Near and below the gap it includes the defect states that so fast a quench leaves.", "photon_energy_ev": [3.9, 4.4, 4.9, 5.4, 5.9, 6.4, 6.9, 7.4, 7.9], "epsilon_2": [0.0, 0.0, 0.043, 0.323, 1.242, 2.608, 3.728, 4.293, 4.301]}, "notes_on_the_results": {"remarks": ["HSE06's highest filled and lowest empty levels at Γ, which may be a defect's, lie 4.91, 4.82, 4.81, 4.81 eV apart in the cells. It puts the six levels on each side of the gap 1.12 eV further apart, on average, than r²SCAN does.", "Tauc's line is fitted to the cells' mean r²SCAN spectrum of independent electrons, raised by that much, where α is 30,000 to 200,000 cm⁻¹. α first reaches 10,000 cm⁻¹ at 5.10 eV and 100,000 cm⁻¹ at 5.75 eV.", "The cells' own indices are 1.989, 2.019, 1.967, 2.037, and those cells' mean density is 5.537 g/cm³."]}, "run_times": ["melt and quench on the learned potential PET-MAD-S 1.6 (with VASP's single points, to correct its pressure), 6 runs (99 to 102 atoms): 3,415 to 5,564 s each on 4 vCPUs (AMD EPYC, Intel Xeon).", "r²SCAN+rVV10 relaxation in VASP, 6 runs (99 to 102 atoms): 240 to 689 s each on 16 vCPUs (AMD EPYC).", "r²SCAN response to a field in VASP, 4 runs (99 to 102 atoms): 939 to 1,611 s each on 16 vCPUs (AMD EPYC, Intel Xeon).", "r²SCAN+rVV10 force constants in VASP, 4 runs (99 to 102 atoms): 398 to 575 s each on 16 vCPUs (AMD EPYC, Intel Xeon).", "r²SCAN+rVV10 elastic constants in VASP, 6 runs (99 to 102 atoms): 619 to 1,048 s each on 16 vCPUs (AMD EPYC, Intel Xeon).", "HSE06 levels in VASP, 4 runs (99 to 102 atoms): 143 to 210 s each on 16 vCPUs (AMD EPYC, Intel Xeon).", "r²SCAN optical spectrum in VASP, 4 runs (99 to 102 atoms): 437 to 616 s each on 16 vCPUs (AMD EPYC, Intel Xeon).", "r²SCAN response to a field in VASP (again, by damped steps, as the Born charges had missed their sum rule) (100 atoms): 1,950 s on 16 vCPUs (AMD EPYC)."]}